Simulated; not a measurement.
{"formula": "NiPSe4", "space_group": "C2/m", "property": "electric field gradients and quadrupole couplings", "method": {"name": "r²SCAN+rVV10", "program": "our DFT code", "known_error": "In our tests on 74 crystals, 83 quadrupole couplings of various elements lay typically 10% from the measured ones, and within 25% four times in five, though small ones can be far off."}, "notes": ["The gradients are for atoms at rest. Vzz is the tensor's principal value of largest size. A coupling is the size of eQVzz/h, for the isotope's tabulated quadrupole moment Q (Stone, IAEA, INDC(NDS)-0833, 2021). A site's number counts its element's sites in the structure's order.", "The gradient at Ni is less sure than the known error says. In our repeats of gradients over 0.3 × 10²¹ V/m² that passed our other checks, our DFT code's and VASP's sizes differed by over a quarter at 17 of 48 sites of Ni and 12 of 44 of Ir, against 4% of all others."], "caution": "Some of these results are doubtful; see the notes after them.", "values": {"sites": {"Ni": {"Vzz_1e21_V_per_m2": 2.31, "asymmetry": 0.74, "Vzz_axis": "along c", "isotope": "61Ni", "quadrupole_coupling_size_MHz": 9.05, "highest_NQR_line_MHz": 4.92}, "P": {"Vzz_1e21_V_per_m2": -1.74, "asymmetry": 0.53}, "Se1": {"Vzz_1e21_V_per_m2": -11.6, "asymmetry": 0.09}, "Se2": {"Vzz_1e21_V_per_m2": 11.8, "asymmetry": 0.5}}}, "structure": {"cell": {"a": 13.187, "b": 3.439, "c": 5.896, "beta": 114.95}, "sites": [["Ni", "2a", 0, 0, 0], ["P", "2d", 0, 0.5, 0.5], ["Se", "4i", 0.1187, 0, 0.7858], ["Se", "4i", 0.3858, 0, 0.7306]], "relaxed_in": "r²SCAN+rVV10", "starting_structure": "a calculated one from the Alexandria database"}, "ground_state": {"method": "r²SCAN+rVV10", "program": "our DFT code", "energy_above_hull_meV_per_atom": 66, "magnetic_order": "none"}, "notes_on_the_results": {"notes": ["By Löwdin's projections, Ni's d orbitals hold 8.68 electrons, and dxy + dx²−y² − (dxz + dyz)/2 − dz² is +0.02, with z along the axis of Vzz. These counts move charge from anions to cations, so they compare only between sites with like neighbours, and to about 0.03 electron. A positive imbalance makes Vzz more positive, but uneven p orbitals, which aren't counted, often outweigh it.", "At P, Se1 and Se2, a coarser mesh of k-points may change the gradient by up to a quarter, or by 0.04 × 10²¹ V/m² where it is small."]}, "run_times": {"this_property": ["Our DFT code, r²SCAN+rVV10 single point with electric field gradients, 2 runs (6 atoms): 18 s (1,536 k-points) and 34 s (3,456 k-points) on 16 vCPUs (AMD EPYC).", "Our DFT code, r²SCAN+rVV10 single point (6 atoms, 784 k-points): 15 s on 16 vCPUs (AMD EPYC).", "Together these used 18 vCPU-minutes."]}}